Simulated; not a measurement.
{"formula": "FeNi4Zn", "space_group": "C2/m", "property": "relaxed structure and formation energy", "method": {"name": "r²SCAN", "program": "dft", "known_error": "On magnetic metals in our tests, it missed measured formation enthalpies by 0.08 eV per atom and volumes by 2% on average. Its competing phases and elements may have used any of our builds. Put on one zero, their energies agreed within 0.13 meV per atom in nine of ten, but about one magnetic run in fifty ended in another state."}, "notes": ["A learned potential took the relaxation's first steps, and DFT finished it. No distortion of lower symmetry was looked for, except any that an order of spins or orbitals brings, so the crystal may be unstable against one.", "The hull is built from a list of measured and predicted phases of these elements, in the same method. Most of those were relaxed by a learned potential and then loosely by DFT, which in a few left the potential's cell as it was.", "In our tests the cohesive energies of 22 transition metals missed by 0.4 eV per atom on average, and a compound carries its elements' errors in proportion.", "The states at the Fermi level are averaged over about 0.1 eV.", "A label such as Ni1 counts that element's sites, in the structure's order.", "The formation energy is relative to ferromagnetic bcc Fe, ferromagnetic fcc Ni and hcp Zn.", "Our list of phases has no other structure of this formula, so none was compared.", "r²SCAN puts the magnetic metals Cr, Fe and Co too low in energy beside many of their compounds, so one that has been made can seem unstable, most of all where that element is among its competing phases. In our tests, the formation energies of CoSb, Co₂P, Zr₂Co, HfCo₂, FeGe, FeSi and Cr₃Si lay about 0.1 to 0.2 eV per atom above measured ones, but those of Pt's alloys with Cr or Fe (CrPt₃, FePt, FePt₃ and Fe₃Pt) lay about as far below.", "r²SCAN can give a metal moments that are too large, or that the real one lacks, and can choose the wrong order."], "caution": "Some of these results are doubtful; see the notes after them.", "structure": {"cell": {"a": 8.357, "b": 2.536, "c": 6.903, "beta": 114.43}, "sites": [["Fe", "2a", 0, 0, 0], ["Ni", "4i", 0.3327, 0, 0.1618], ["Ni", "4i", 0.3324, 0, 0.6698], ["Zn", "2c", 0, 0, 0.5]], "relaxed_in": "r²SCAN", "before_relaxation": {"source": "a calculated one from the Alexandria database", "space_group": "C2/m", "cell": {"a": 8.405, "b": 2.534, "c": 7.084, "beta": 114.89}, "sites": [["Fe", "2a", 0, 0, 0], ["Ni", "4i", 0.3315, 0, 0.1613], ["Ni", "4i", 0.3327, 0, 0.6702], ["Zn", "2c", 0, 0, 0.5]]}}, "values": {"formation_energy_eV_per_atom": -0.075, "energy_above_hull_meV_per_atom": 96, "cohesive_energy_eV_per_atom": 4.2, "band_gap_eV": 0.0, "states_at_fermi_level_per_eV_per_atom": 0.89, "unenhanced_sommerfeld_coefficient_mJ_per_K2_per_mol_of_atoms": 2.1, "density_g_per_cm3": 8.88, "volume_Å3_per_atom": 11.1, "magnetic_order": "ferromagnetic", "kind_of_order_is_decided_in_this_method": false, "net_moment_μB_per_formula_unit": 4.92, "dimensions_of_bonding": 3, "is_polar": false, "nearest_neighbours_Å": {"Ni–Ni": 2.44, "Fe–Ni": 2.47, "Ni–Zn": 2.51}, "neighbours": {"Fe": "10 Ni (8 at 2.47 and 2 at 2.53 Å) and 2 Fe at 2.54 Å [cuboctahedron]", "Ni1": "7 Ni at 2.44 to 2.55 Å, 3 Fe (2 at 2.47 and 1 at 2.53 Å) and 2 Zn at 2.51 Å [cuboctahedron]", "Ni2": "2 Fe at 2.47 Å, 7 Ni at 2.49 to 2.55 Å and 3 Zn (2 at 2.51 and 1 at 2.53 Å) [cuboctahedron]", "Zn": "10 Ni (8 at 2.51 and 2 at 2.53 Å) and 2 Zn at 2.54 Å [cuboctahedron]"}, "shortest_distances_of_other_pairs_Å": {"Fe–Zn": 3.45}, "lowest_mixture_of_other_formulas": [{"formula": "FeNi3", "space_group": "Pm-3m", "share_of_atoms": 0.667, "formation_energy_eV_per_atom": -0.13, "structure_is_from": "the Materials Project"}, {"formula": "NiZn", "space_group": "P4/mmm", "share_of_atoms": 0.333, "formation_energy_eV_per_atom": -0.254, "structure_is_from": "the Materials Project"}], "energy_above_that_mixture_meV_per_atom": 96}, "notes_on_the_results": {"notes": ["The magnetic order is undecided, since the lowest states are too close to rank with confidence."]}, "run_times": {"relaxation_and_ground_state": ["The learned potential PET-OMat, first guess at the structure, which DFT may not use (6 atoms): 12 s on 4 vCPUs (AMD EPYC).", "r²SCAN single point, 5 runs (6 atoms): from 12 s (144 k-points, spin-polarised) to 22 s (675 k-points, spin-polarised, light settings) on 4 vCPUs (AMD EPYC), summing to 87 s.", "r²SCAN single point, 17 runs (spin-polarised): from 9 s (12 atoms, 378 k-points, light settings) to 76 s (24 atoms, 432 k-points) on 16 vCPUs (AMD EPYC), summing to 6.8 min.", "r²SCAN relaxation, 4 runs (spin-polarised, 5 steps): from 17 s (6 atoms, 675 k-points) to 55 s (24 atoms, 150 k-points) on 16 vCPUs (AMD EPYC), summing to 1.9 min.", "r²SCAN single point with band energies, 2 runs (6 atoms, 1,728 k-points, bands at 430 k-points, spin-polarised): 17 to 18 s each on 16 vCPUs (AMD EPYC).", "Together these used 2.6 vCPU-hours."]}}